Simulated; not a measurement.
{"formula": "LaZnGeF", "space_group": "P4/nmm", "property": "orbital make-up of the electronic states", "method": {"name": "r²SCAN, with Löwdin's projections of the states", "program": "our DFT code", "known_error": "In our tests on 61 crystals, our DFT code and VASP agreed within 0.05 eV on a centre and 1 point on a share nine times in ten, but another choice of orbitals often changes a share by 10 to 60% of itself, and typically moves a centre by 0.1 eV, or by 0.3 for an early metal's d and 0.7 for a metal's p."}, "notes": ["Our DFT code projects the states on free atoms' orbitals, made orthogonal by Löwdin's method, and our own script averages over energy, so counts and shares are approximate.", "A shell's centre is the mean energy of the middle 80% of its filled states, over all its element's atoms, and its marks are the means around their 10% and 90% points. Its count includes its share of the bonds, so a formally empty shell has one too.", "What a shell has below the lowest energy that is counted, as in the 2s bands of N, O and F, is left out, so its count can be short.", "In our tests against measurement (in arXiv:1505.05245 and arXiv:2007.11150), r²SCAN put the d states of Zn and Cd 1.6 to 3.2 eV too high.", "Energies are from the Fermi level, and states are counted down to −12 eV, or −17 for Zn 3d and Ge 4s. A shell may have gaps between its marks, so its centre is a mean and needn't be a level. Weight in a distant band can pull a mark far out, and the centre too.", "Densities of states are of both spins, and are converged to about 5%, except beside narrow peaks and in dips. Those at the Fermi level are averaged over about 0.1 eV, so beside a steep edge they take in its tail.", "The rest of the states lies in shells that aren't named, such as most elements' outer s, or in no orbital, as between the atoms. Most metals' empty p shells aren't projected on, so their neighbours' counts and shares take in part of that weight.", "The d shell of La is wide enough to take in part of the neighbours' states, so its weight in the filled states and at the Fermi level can be too high.", "The f shell of La is empty in the free atom, so its count is mixed in from other states, and its weight in the filled states and at the Fermi level depends much on the projection."], "caution": "The crystal's structure or ground state is in some doubt; see the notes after the results.", "values": {"filled_shells": {"La 5d": {"electrons_per_atom": 1.7, "centre_eV": -4.12, "lower_mark_eV": -8.8, "upper_mark_eV": -1.0}, "La 4f": {"electrons_per_atom": 0.2, "centre_eV": -2.84, "lower_mark_eV": -7.7, "upper_mark_eV": -0.6}, "Zn 3d": {"electrons_per_atom": 9.9, "centre_eV": -7.85, "lower_mark_eV": -8.3, "upper_mark_eV": -7.5}, "Ge 4s": {"electrons_per_atom": 1.5, "centre_eV": -8.79, "lower_mark_eV": -10.4, "upper_mark_eV": -4.7}, "Ge 4p": {"electrons_per_atom": 3.6, "centre_eV": -2.67, "lower_mark_eV": -5.8, "upper_mark_eV": -1.0}, "F 2p": {"electrons_per_atom": 5.5, "centre_eV": -7.53, "lower_mark_eV": -8.1, "upper_mark_eV": -6.9}}, "states_at_the_fermi_level_per_eV_per_atom": 0.071, "mean_states_per_eV_per_atom_in_ranges_from_the_fermi_level": {"−1.5 to 0 eV": 0.25, "−0.3 to 0 eV": 0.076, "0 to 0.3 eV": 0.063, "0 to 1.5 eV": 0.42}, "shares_at_the_fermi_level_percent": {"Ge 4p": 42, "La 5d": 28, "La 4f": 14, "Zn 3d": 2, "F 2p": 1, "the rest": 12}, "states_at_the_fermi_level_per_eV_per_atom_of_its_element": {"La 5d": 0.078, "La 4f": 0.041, "Zn 3d": 0.006, "Ge 4s": 0.001, "Ge 4p": 0.12, "F 2p": 0.004}}, "structure": {"origin_choice": 2, "cell": {"a": 4.084, "c": 8.804}, "sites": [["La", "2c", 0.25, 0.25, 0.3193], ["Zn", "2a", 0.75, 0.25, 0], ["Ge", "2c", 0.25, 0.25, 0.8218], ["F", "2b", 0.75, 0.25, 0.5]], "relaxed_in": "r²SCAN", "starting_structure": "a calculated one from the Alexandria database"}, "ground_state": {"method": "r²SCAN", "program": "our DFT code", "energy_above_hull_meV_per_atom": 0, "magnetic_order": "none"}, "notes_on_the_results": {"notes": ["Within 1.5 eV of the Fermi level the density of states, per eV and atom and averaged over about 0.1 eV, is highest (2.43) at the upper end of that range. Within 1.5 eV of the Fermi level it is lowest (0.054) at −0.05 eV.", "The remaining notes are on the crystal's structure and ground state.", "The ground state's bands, in r²SCAN, touch or overlap only slightly, and that functional can close a real gap."]}, "run_times": {"this_property": ["Our DFT code, r²SCAN single point with density of states (8 atoms, 324 k-points, 2,048-point k-mesh for the density of states): 11 s on 16 vCPUs (AMD EPYC)."]}}